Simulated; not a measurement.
{"formula": "Y4ZrAs5", "space_group": "I4/m", "property": "optical response and colour of a metal", "method": {"name": "r²SCAN", "program": "dft", "known_error": "In our tests on 21 metals, its reflectance near 633 nm missed the measured one by 4 percentage points in the median, but by 19 to 28 in copper, TiN and AuAl₂, and in an earlier test by 38 in VN."}, "notes": ["The spectrum is that of independent particles, without local fields or spin–orbit coupling. The free electrons' damping isn't calculated, but taken as 0.1 eV. The transitions between bands are smeared by 0.1 eV, and their lifetimes, which would smooth peaks and dips, are left out.", "A reflectance is a flat surface's at normal incidence, and the colour is that of its mirror reflection in daylight. They and ε are means over polarisations. The film is free-standing and has that mean ε, and the sunlight is AM1.5G. The sphere is far smaller than the wavelength, and a value for a range is a mean over photon energy.", "The lowest plasmon is taken as the first energy at which ε₁ rises through zero with an ε₂ under 2, or under 5 if that zero is sharp. The strongest peak of energy loss can lie far higher. Over 8 eV ε₁ often grazes zero, so the plasmon can be many eV wide, and another zero could have counted. Its energy hasn't been tested against measurement."], "values": {"unscreened_plasma_energy_of_free_electrons_eV": 3.31, "least_unscreened_plasma_energy_over_polarisations_eV": 3.25, "polarisation_of_plasmon_and_onset": "none, as they are those of the mean ε", "lowest_plasmon_eV": 16.74, "interband_onset_eV": null, "reflectance_percent": {"450 nm": 39, "550 nm": 39, "633 nm": 37, "650 nm": 37}, "permittivity_at_633_nm": {"ε1": 10, "ε2": 10}, "interband_ε2": {"0.5 eV": 7.1, "0.75 eV": 3.4, "1 eV": 4.3, "1.25 eV": 6.4, "1.5 eV": 6.9, "2 eV": 10, "3 eV": 11, "5 eV": 8.8}, "colour_CIELAB": {"L*": 68, "a*": -1, "b*": 0, "C*": 1}, "sunlight_absorbed_by_an_opaque_piece_percent": 62, "daylight_through_a_10_nm_film_percent": 36, "width_of_hyperbolic_range_eV": 0.0, "absorption_of_a_small_sphere_in_water_um2_per_um3": {"400 to 700 nm": 12, "700 to 1350 nm": 6.1}, "mean_interband_ε2_from_800_to_2500_nm": 5.2}, "structure": {"cell": {"a": 9.068, "c": 5.739}, "sites": [["Y", "8h", 0.1996, 0.4025, 0], ["Zr", "2a", 0, 0, 0], ["As", "2b", 0, 0, 0.5], ["As", "8h", 0.0975, 0.7087, 0]], "relaxed_in": "r²SCAN", "starting_structure": "a calculated one from the Alexandria database"}, "ground_state": {"method": "r²SCAN", "program": "dft", "energy_above_hull_meV_per_atom": 16, "magnetic_order": "none"}, "notes_on_the_results": {"notes": ["The free electrons' plasma energy is 3.31 eV (3.3 across c and 3.4 along c). The mean ε₁ first rises through zero at 0.90 eV, but with an ε₂ of 5.5 that is too damped to count as a plasmon. The lowest zero that is sharp, or has little loss, is the plasmon at 16.74 eV.", "Up to 8 eV, the mean ε₂ of the transitions between bands has a local peak of 12 at 2.8 eV. It is already over 1 at 0.3 eV, the lowest energy that is looked at, so no onset is given. A clear window, in which it stays under 1 just above the plasmon, is looked for only where the plasmon lies under 5 eV.", "Between 0.5 and 5 eV, a small sphere of it in water absorbs with its most prominent peak at 0.82 eV, where its cross-section for each volume is 15 μm² per μm³ and ε is −2.0 + 4.8i for the polarisation that absorbs most. By 5 eV that cross-section has risen further, to 44. The sphere's plasmon needs ε₁ near −3.5 and a small ε₂.", "From 5.85 eV to 6.02 eV, ε₁ is negative for one polarisation and positive for another. But to count as hyperbolic it has to be larger in size than ε₂ in both, and no such range is 0.05 eV wide. Within that stretch it comes nearest at 5.96 eV, where ε is 0.27 + 8.7i across c and −0.29 + 8.4i along c."]}, "run_times": {"this_property": ["r²SCAN single point with independent-particle optics (10 atoms, 256 k-points, 128-point k-mesh for the optics, 160 bands, k·p interpolation between the k-points): 98 s on 4 vCPUs (AMD EPYC)."]}}